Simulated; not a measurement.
{"formula": "BaAs2Se4", "space_group": "Cc", "property": "Bader charges", "method": {"name": "r²SCAN+rVV10, with Bader's analysis of the density", "program": "our DFT code", "known_error": "In our tests on over 100 crystals, our DFT code's and VASP's mean charges of an element differed by 0.01 e in the median, and by about 0.3 e at most, in perchlorates, where our DFT code's match a calculation with all the electrons."}, "notes": ["Sites are numbered by element in the order of the structure's list, and are given only where an element's atoms differ by 0.05 e or more.", "A Bader charge is not an oxidation state: in a salt it's usually smaller, and in an alloy it also counts how the atoms share the space.", "Our own script averages the atoms' charges, and gives any maximum of the density on a bond between two like atoms of a non-metal or metalloid to those atoms.", "The remaining notes are on the crystal's structure and ground state.", "The gap in r²SCAN+rVV10 is typically 20 to 30% too narrow, by our tests."], "caution": "The crystal's structure or ground state is in some doubt; see the notes after the results.", "values": {"mean_charges_e": {"Ba": 1.49, "As": 0.47, "Se": -0.61}, "charges_of_unlike_sites_e": {"As1": 0.44, "As2": 0.51, "Se1": -0.71, "Se2": -0.51, "Se3": -0.67, "Se4": -0.55}, "mean_basin_volumes_Å3": {"Ba": 28.6, "As": 21.4, "Se": 32.2}}, "structure": {"cell": {"a": 9.748, "b": 9.228, "c": 9.772, "beta": 114.35}, "sites": [["Ba", "4a", 0, 0.1922, 0], ["As", "4a", 0.065, 0.4762, 0.776], ["As", "4a", 0.3948, 0.2715, 0.9657], ["Se", "4a", 0.078, 0.1268, 0.6877], ["Se", "4a", 0.0745, 0.2751, 0.3534], ["Se", "4a", 0.258, 0.4645, 0.1979], ["Se", "4a", 0.3431, 0.0264, 0.035]], "relaxed_in": "r²SCAN+rVV10", "starting_structure": "a calculated one from the Alexandria database"}, "ground_state": {"method": "r²SCAN+rVV10", "program": "our DFT code", "energy_above_hull_meV_per_atom": 76, "magnetic_order": "none"}, "notes_on_the_results": {"notes": ["The remaining notes are on the crystal's structure and ground state.", "The crystal's relaxation moved far from the starting structure."]}, "run_times": {"this_property": ["Our DFT code, r²SCAN+rVV10 single point with Bader charges (14 atoms, 96 k-points): 23 s on 16 vCPUs (AMD EPYC)."]}}